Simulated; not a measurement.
{"fragment": "IrF", "formula": "IrF", "covered_by": "O*, 12 in the cell, or 11.0 a nm²", "face": "Ir(211)", "about": "Part of a network of reactions for the thermal atomic layer deposition of Ir on itself. The slab was cut from the crystal at rev-vdW-DF2's lattice (a = 3.859 Å), and is 8.5 Å thick, with its lowest 50% of atoms held. It has (111) terraces three atoms wide, between (100) steps. In rev-vdW-DF2's tests of this slab with Cl, CO and an adatom, a finer k-mesh than the energies' moved an energy of adsorption by up to 0.008 eV (0.4%), a wider cell (where the site was the same) by 0.009 eV (0.5%), and more held layers by 0.02 eV (1.2%), where the percentages are of those energies' mean size.", "method": "Plane-wave PAW DFT in our DFT code. rev-vdW-DF2 made the structures and vibrations, from starts that learned potentials proposed, and r²SCAN+rVV10, optB88-vdW and RPBE are single points on those structures. optB88-vdW is close kin to rev-vdW-DF2, so their agreement shows little. RPBE has no dispersion, so it binds large fragments too weakly, to the slab and to each other. A star marks what is adsorbed. Energies are electronic, with no zero-point energy unless they say so. PET-MAD ran with D3 dispersion. The slab is Ir72, with its lowest 36 atoms held, in a cell of 1.09 nm² by 25 Å, with a dipole correction. Its k-mesh is 2×2 shifted for structures and 3×3 shifted for energies, which are extrapolated from a Gaussian smearing of 0.2 eV. Each energy had a search for lower electronic states. rev-vdW-DF2's also tested for a magnet, and the other methods have spin only where it found one. In a bond or a structure the slab's atoms are marked (s) and the layer's (l), and z is from the slab's highest atom under the layer alone. Atoms count as bonded within 1.22 times the sum of their covalent radii plus 0.1 Å, and hollows of different stacking aren't told apart. Wavenumbers are with the slab held still, so by the reduced mass the stretch of a bond to one of its atoms is too low, by up to about half where that atom is much the lighter. The layer is held still too, so the stretch of a heavy atom's bond to one of its light atoms can be several times too low. The layer's copies are spectators, and whatever the equation names is added to them. Every structure has that same count, which stay whole on the slab but are arranged anew, and its energy is taken against the layer alone, as its own search arranged it, which needn't be the lowest way. What is added can squeeze the spectators into the rest of a small cell, which can cost more than on a wide face at this coverage. Only a metal atom that is added, bare or in a complex, may bond to spectators, and not if one of its ligands is their like. Any other bond to one counts as another species, and so as another step. Whether such a layer would form, or last at a process's temperature, isn't tested here.", "the_layer_alone_in_rev-vdW-DF2": {"copies_by_their_bonds": {"O to 3 Ir": 6, "O to 2 Ir": 6}}, "known_errors": ["Against 9 binding energies of H, O and small molecules on Ru, Rh and Ir, derived from measurements, the mean absolute error was 0.33 eV (29% of the mean size) in rev-vdW-DF2, 0.49 (43%) in r²SCAN+rVV10, 0.33 (29%) in optB88-vdW and 0.29 (25%) in RPBE. In rev-vdW-DF2, all of them were too strong. RPBE's error is mostly that of NH₃ and two alkanes, which it binds too weakly or not at all. In rev-vdW-DF2, 7 differences between them of over 0.2 eV (0.61 on average) were 25% off, and 100% had the right sign. So rev-vdW-DF2 missed our pass mark (0.2 eV and 25%, with differences under 50% off and 85% right in sign). Trends between faces are barely tested. No measured case had a halogen, a precursor or a large ligand, or was on Mo or a compound.", "In all 26 whole reactions that were checked against tabulated enthalpies (of metal halides, carbonyls and RuO₄), all four methods put the way from the gaseous precursor to the film too far uphill, by a mean 1.6 to 1.9 eV a molecule (47% to 57% of the mean size). Their spread doesn't show this error, and how it's shared among the steps is unknown.", "That check is of clean faces. Among spectators only two values were checked, water's binding among O on Ru and CO's barrier to burning among O on Rh (with 0.44 of a layer, against the measured 0.5), and the mean absolute error was 0.18 eV (20% of the mean size) in rev-vdW-DF2, 0.33 (37%) in r²SCAN+rVV10, 0.18 (21%) in optB88-vdW and 0.27 (30%) in RPBE. These are too few for a pass.", "A lower arrangement may exist. A fragment that is no step's reactant has seldom had such a start.", "Of 161 random states and tops on covered faces, a search twice as long from another seed found one lower by over 0.1 eV for 29 (18%), by 1.12 eV at most, and only a higher one for 25. It found one for 1 of the 2 that had none.", "In 14 random cases with no spin in the narrower cells, VASP's r²SCAN+rVV10 gave the saddles' heights over their two ends within 0.008 eV of this program's on average (1.0% of their mean size), and 0.04 eV at worst."], "search": "The learned potential PET-MAD relaxed 68 starts, and then 32 changes to the lowest. Another learned potential relaxed the lowest again. DFT relaxed 5 of the proposed structures.", "reaction": "Ir(solid) + HF(g) → IrF* + 0.5 H2(g)", "its_energy_eV": {"covered": {"rev-vdW-DF2": 1.7, "r²SCAN+rVV10": 1.75, "optB88-vdW": 1.54, "RPBE": 1.69, "range": "0.21 eV, 13% of their mean size (0.21 eV without RPBE)", "signs": "agree"}, "clean": {"rev-vdW-DF2": -0.24, "r²SCAN+rVV10": -0.35, "optB88-vdW": -0.31, "RPBE": -0.16}}, "rise_from_the_clean_face_eV": {"rev-vdW-DF2": 1.95, "r²SCAN+rVV10": 2.1, "optB88-vdW": 1.85, "RPBE": 1.85, "range": "0.25 eV, 13% of their mean size (0.25 eV without RPBE)", "signs": "agree"}, "in_rev-vdW-DF2": {"bonded": "Ir to 5 Ir", "bonded_on_the_clean_face": "Ir to 5 Ir", "bonds_to_the_slab_Å": {"Ir1–Ir(s)": [2.49, 2.51, 2.6, 2.62, 2.78]}, "own_bonds_Å": {"Ir1–F2": 1.87}, "bader_charge_e": 0.01, "bader_charges_e": {"Ir1": 0.51, "F2": -0.5}, "work_function_eV": {"the_layer_alone": 6.22, "with_it": 6.8}, "wavenumbers_cm-1": "71 82 121 126 146 617", "to_the_nearest_spectators_Å": ["Ir1–O(l) 2.94", "Ir1–O(l) 3.01", "Ir1–O(l) 3.41"], "structure_Å": "Ir1 0.00 0.00 0.65; F2 0.28 0.39 2.46; Ir(s) -0.98 1.04 -1.55; Ir(s) 1.16 -0.67 -1.58; Ir(s) 1.45 1.86 -0.80; Ir(s) -2.36 -0.62 0.05; Ir(s) -0.26 -2.36 -0.11; O(l) 2.70 1.17 0.65; O(l) 0.54 2.96 0.66; O(l) -3.30 0.31 1.46"}, "run_times": ["a search for a fragment's layers with the learned potential PET-MAD (94 atoms): 4,144 s on 16 vCPUs (AMD EPYC).", "anneals by molecular dynamics, and relaxations with a learned potential, and not DFT (84 atoms): 70 s on one shared H100.", "relaxations with a learned potential, and not DFT, 2 runs (84 to 86 atoms): 1 to 2 s each on one shared H100.", "rev-vdW-DF2 relaxation of a slab in our DFT code, 10 runs (84 to 86 atoms): 65 to 534 s each on 16 vCPUs (AMD EPYC, Intel Xeon).", "rev-vdW-DF2 single point on a slab in our DFT code, with a search for lower electronic states, 4 runs (84 to 86 atoms): 152 to 1,294 s each on 16 vCPUs (AMD EPYC, Intel Xeon).", "a search for a fragment's poses with the learned potential PET-MAD (74 atoms): 228 s on 16 vCPUs (Intel Xeon).", "a search for a fragment's poses among spectators with the learned potential PET-MAD (86 atoms): 244 s on 16 vCPUs (Intel Xeon).", "r²SCAN+rVV10 single point on a slab in our DFT code, with a search for lower electronic states, 2 runs (84 to 86 atoms): 185 to 581 s each on 16 vCPUs (AMD EPYC).", "optB88-vdW single point on a slab in our DFT code, with a search for lower electronic states, 2 runs (84 to 86 atoms): 56 to 72 s each on 16 vCPUs (AMD EPYC).", "RPBE single point on a slab in our DFT code, with a search for lower electronic states, 2 runs (84 to 86 atoms): 35 to 154 s each on 16 vCPUs (AMD EPYC, Intel Xeon).", "rev-vdW-DF2 force constants of an adsorbate by finite differences in our DFT code (86 atoms): 322 s on 16 vCPUs (Intel Xeon)."]}